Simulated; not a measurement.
{"reaction": "[Fe(C₁₀H₁₂N₂O₈)(H₂O)]⁻ + e⁻ ⇌ [Fe(C₁₀H₁₂N₂O₈)]²⁻ + H₂O", "what": "Reduction of Fe(III) with 1 × ethylenediaminetetraacetate, at a net charge of −1, to Fe(II), with no proton", "ligand": {"name": "ethylenediaminetetraacetate", "as_a_neutral_molecule": "C₁₀H₁₆N₂O₈", "SMILES_without_its_movable_protons,_and_with_its_donors_numbered": "[O-:3]C(=[O:7])C[N:1](CC([O-:4])=[O:8])CC[N:2](CC([O-:5])=[O:9])CC([O-:6])=[O:10]"}, "about": "An equilibrium in water at 25 °C and infinite dilution, of the sort that decides what wet etches, cleans and polishes dissolve and keep in solution. A complex here has one central atom, and is given in its lowest form found, with whatever number of bound waters that has. Ions and ligands are crossed to fill series, so many of these species would really precipitate, polymerise or react further, or form too slowly to be seen, and none of that is considered.", "series": ["Reduction of M(III) with 1 × ethylenediaminetetraacetate, at a net charge of −1, to M(II), with no proton", "Reduction of Fe(III) with 1 × L, at a net charge of −1, to Fe(II), with no proton", "Reduction of Fe(III) with n × ethylenediaminetetraacetate, at a net charge of +3 − 4n, to Fe(II), with no proton", "Reduction of Fe(III) with 1 × ethylenediaminetetraacetate, at a net charge of q, to Fe(II), with no proton"], "method": {"solvent": "There are two models of the water, both inside a continuum. The fuller one gives each solute 12 explicit outer waters, beyond any that are bound to its centre. The other has no outer waters. The continuum has no hydrogen bonds, and hydrates small or highly charged ions too weakly, so without outer waters a reaction that neutralises charge is often too favourable by many powers of ten.", "structures": "The learned potential OrbMol-v2, with a cheap continuum and corrections from DFT, searched the number of bound waters, the donors, the protons' places, the shape and the conformation. The lowest forms were then relaxed in B3LYP-D4 by PySCF, in C-PCM water with SMD's radii, with def2-SVP on H to F, def2-TZVP on heavier atoms (less the main groups' f functions), and diffuse functions on N, chalcogens and halogens. They were ranked by their free energy in ωB97M-V, the main method, less 8 kJ/mol for each bound water, which is our estimate of its gain from outer waters. The lowest was given outer waters, as were any close second and any likely form with one or two more bound waters, which may last only among outer ones. The lowest of those was then taken, by that method and the potential's vibrations, or by DFT's own where those were in doubt. It's used in every method. The model with no outer waters uses the form from which that cluster was begun, which needn't be its own lowest. Except under its clusters, a species is described below as it is with no outer waters.", "outer_waters": "The learned potential searched about 250 arrangements of the outer waters on that form, and B3LYP-D4 relaxed the whole of the likeliest cluster in which the solute keeps its protons and ligands. Its vibrations are from one-sided differences of DFT's forces, less the potential's estimate of their anharmonic error. A solute X has the chemical potential of X(H₂O)₁₂, less that of (H₂O)₁₂ at a twelfth of the liquid's concentration. One minimum so stands for the liquid's many arrangements. Bound waters may come off as it relaxes, which leaves more than 12 outer ones, and those further ones are subtracted at water's own chemical potential. The solute's conformation isn't searched again among the waters, so it may keep an inner hydrogen bond that they would really open. A free ligand, or an ion with only water's ligands, usually has the mean of two or three independent searches. Any CCSD(T) value with outer waters is ωB97M-V's, plus what CCSD(T) changes in the reaction without them, in which each proton is for this counted as H₃O⁺ less H₂O. There is none if a species has another form among the waters.", "free_energies": "All methods share the terms for nuclear motion: a rigid rotor with B3LYP-D4's unscaled harmonic vibrations, from differences of its forces, with Grimme's free-rotor entropy for modes under about 100 cm⁻¹. Small imaginary wavenumbers, which waters' nearly free turns often give, count as real. The terms include the spin's multiplicity and the symmetry number, which for a complex and its clusters is that of its donors on the nearest ideal polyhedron, halved if it's chiral and its ligand isn't. A linear complex has the whole molecule's, if that is larger. Other forms, conformers and orbital degeneracy aren't counted. Solutes are at 1 mol/L, and water is the pure liquid.", "stand_ins": "So it searched again, with a closed-shell element standing in for the centre, for the forms and outer waters of [Fe(C₁₀H₁₂N₂O₈)(H₂O)]⁻, and for the forms and outer waters of [Fe(C₁₀H₁₂N₂O₈)]²⁻. DFT relaxed both results with the real element, and the second was taken if it was clearly lower or a new form.", "energies": "Final energies are single points by PySCF, in the def2-TZVPD basis with density fitting, in SMD's continuum of water at 25 °C, with SMD18's radii for Br and I and at least 2 Å for each metal. Elements past Kr have def2's scalar-relativistic core potentials, and there is no other relativity, no spin–orbit coupling and no counterpoise correction. The second continuum is C-PCM, with 1.2 times the van der Waals radii (1.32 Å for H, and at least 2.4 Å for metals) and no surface tensions. The values in a vacuum are on the same structures. There most ions with two or more negative charges don't bind their last electrons, which only the basis holds in. Open shells are unrestricted. Several fillings of the centre's open shell were tried where its levels lie close.", "water": "With outer waters, a water molecule's chemical potential is the step from (H₂O)₁₂ to (H₂O)₁₃, by the means of about 16 searches of each. Without them, it's that of one molecule in the continuum, at 55.34 mol/L.", "protons": "With outer waters, the proton's chemical potential is calculated, as the step from (H₂O)₁₂ to H⁺(H₂O)₁₂. Without them it isn't calculated: its hydration free energy is −1112.5 kJ/mol, which Tissandier and colleagues derived from measurements (as given by Kelly, Cramer and Truhlar, J. Phys. Chem. B 111, 408).", "electrons": "The electron is at the standard hydrogen electrode, with H₂ gas at 1 bar calculated in the same method.", "properties": "Charges, spins and Wiberg's bond orders are of ωB97M-V's orbitals in SMD, in intrinsic atomic orbitals that are built on the free atoms' Hartree–Fock orbitals. The frontier levels are that calculation's too, where the lowest empty one is often a diffuse state, and the dipole is about the centre of mass.", "tests": "Of 464 species that were searched again with twice the starts, 13 came out over 14 kJ/mol lower with outer waters, which is 2.5 powers of ten in a constant, and 13 as much higher. The largest fall was 25 kJ/mol. Of 925 searches of outer waters on ions that had several, 1 ended over 25 kJ/mol above their middle one, or the lower of two. Such a stray is left out, but wouldn't be noticed in a complex with a ligand, which nearly always has only one. In 189 reactions with no outer waters, ωB97M-V/def2-QZVPPD was 2.9 kJ/mol from the main method on average (4.2% of their free energies' mean size). In 189 reactions with no outer waters, ωB97M-V by Psi4 was 0.9 kJ/mol from the main method on average (1.3% of their free energies' mean size).", "runs": "The runs below include those on rival forms, whose warnings needn't apply to the forms that are used."}, "results": [{"model": "with 12 outer waters", "equation": "[Fe(C₁₀H₁₂N₂O₈)(H₂O)]⁻ + e⁻ ⇌ [Fe(C₁₀H₁₂N₂O₈)]²⁻ + H₂O", "known_error": "Against 76 potentials that were measured, or follow from measured constants, ωB97M-V's values with 12 outer waters were 0.20 V off on average (34% of their mean size), with a mean error of +0.12. The other methods' average misses were: PBE0-D3(BJ) 0.19, r²SCAN-D4 0.31, CCSD(T) 0.08 (on 12). Between like-charged cases that differ only in the ion or the ligand, the 104 changes were off by 35% of their measured mean size, and 96% of the 83 of 0.2 V or more had the right sign. Within one oxidation state, the 46 changes were off by 14% of their measured mean size, and 100% of the 35 of 0.2 V or more had the right sign. The check of ωB97M-V, whose marks were 0.3 V, 50% and 85%, was passed. For the 4 with this case's charges, the mean error was +0.44. For the 5 with this ion, the mean error was +0.23, with a standard deviation of 0.18. For the 2 with this ligand, the mean error was +0.21.", "scatter": "Independent searches of one solute's outer waters scatter by about 6 kJ/mol, which here is a standard deviation of about 0.08 in the value.", "standard potential against the hydrogen electrode, in V": {"ωB97M-V": 0.19, "PBE0-D3(BJ)": 0.19, "r²SCAN-D4": -0.46}, "agreement": "The 3 methods differ in sign, and span 0.65, or 342% of ωB97M-V's value. They share the structures and the model of the water, whose errors aren't in that spread."}, {"model": "with no outer waters", "equation": "[Fe(C₁₀H₁₂N₂O₈)(H₂O)]⁻ + e⁻ ⇌ [Fe(C₁₀H₁₂N₂O₈)]²⁻ + H₂O", "known_error": "Against 76 potentials that were measured, or follow from measured constants, ωB97M-V's values with no outer waters were 0.47 V off on average (83% of their mean size), with a mean error of +0.43. The other methods' average misses were: PBE0-D3(BJ) 0.36, r²SCAN-D4 0.27, LC-ωPBE-D3(BJ) 0.44, CCSD(T) 0.29 (on 12). Between like-charged cases that differ only in the ion or the ligand, the 104 changes were off by 29% of their measured mean size, and 99% of the 83 of 0.2 V or more had the right sign. Within one oxidation state, the 46 changes were off by 18% of their measured mean size, and 100% of the 35 of 0.2 V or more had the right sign. The check of ωB97M-V, whose marks were 0.3 V, 50% and 85%, was missed. For the 4 with this case's charges, the mean error was +0.18. For the 5 with this ion, the mean error was +0.36, with a standard deviation of 0.45. For the 2 with this ligand, the mean error was +0.11.", "standard potential against the hydrogen electrode, in V": {"ωB97M-V": 0.33, "PBE0-D3(BJ)": 0.03, "r²SCAN-D4": -0.54, "LC-ωPBE-D3(BJ)": 0.36}, "agreement": "The 4 methods differ in sign, and span 0.90, or 273% of ωB97M-V's value. They share the structures and the model of the water, whose errors aren't in that spread.", "in_another_continuum": {"ωB97M-V in C-PCM": 0.19}}], "free_energy's_parts_kJ_per_mol, with H₂ as the reductant": {"ωB97M-V energy in a vacuum": 1602.3, "ωB97M-V SMD solvation": -467.9, "the protons' cited hydration": -1112.5, "B3LYP-D4 nuclear motion, with spin and symmetry": -53.7, "total with no outer waters": -31.9, "ωB97M-V change to the model with outer waters": 13.2, "total with 12 outer waters": -18.6}, "species": [{"species": "[Fe(C₁₀H₁₂N₂O₈)(H₂O)]⁻", "spin": "sextet", "spins_tried": ["sextet"], "ωB97M-V_⟨S²⟩": 8.757, "coordination_number": 7, "shape": "pentagonal bipyramidal", "opposite_each_other": ["carboxyl O of C₁₀H₁₂N₂O₈ and carboxyl O of C₁₀H₁₂N₂O₈"], "bonds_to_the_centre": [{"donor": "carboxyl O of C₁₀H₁₂N₂O₈", "B3LYP-D4_lengths_Å": [1.985, 1.988, 2.105, 2.11], "ωB97M-V_bond_orders": [0.31, 0.31, 0.25, 0.24]}, {"donor": "amine N of C₁₀H₁₂N₂O₈", "B3LYP-D4_lengths_Å": [2.345, 2.347], "ωB97M-V_bond_orders": [0.22, 0.22]}, {"donor": "H₂O", "B3LYP-D4_lengths_Å": [2.218], "ωB97M-V_bond_orders": [0.16]}], "ωB97M-V_charges_e": {"Fe": 1.84, "C₁₀H₁₂N₂O₈": -2.92, "H₂O": 0.08}, "ωB97M-V_spin_on_the_centre": 4.27, "most_positive_proton": {"on": "O", "ωB97M-V_charge_e": 0.428, "B3LYP-D4_bond_length_Å": 0.97}, "ωB97M-V_levels_eV": {"highest filled": -9.477, "lowest empty": -0.716}, "ωB97M-V_dipole_D": 11.55, "ωB97M-V_SMD_solvation_energy_kJ_per_mol": -322.2, "B3LYP-D4_zero_point_energy_kJ_per_mol": 691.0, "symmetry_number": 1.0, "searched": {"relaxations by the learned potential": 2160, "constitutions ranked by DFT": 99, "forms that DFT began to relax": 16}, "other_forms": [{"form": "[Fe(C₁₀H₁₂N₂O₈)]⁻", "spin": "sextet", "shape": "octahedral", "donors": {"carboxyl O of C₁₀H₁₂N₂O₈": 4, "amine N of C₁₀H₁₂N₂O₈": 2}, "free_energy_above_it_with_no_outer_waters_kJ_per_mol": {"ωB97M-V": -5.4, "PBE0-D3(BJ)": -12.0, "r²SCAN-D4": -3.9, "LC-ωPBE-D3(BJ)": -16.8}}], "B3LYP-D4_harmonic_wavenumbers_cm⁻¹": "25 44 47 61 77 109 114 144 147 158 162 172 187 188 202 239 252 265 267 283 293 295 325 362 374 389 399 408 437 465 467 500 513 551 559 586 587 596 628 673 721 723 733 739 858 889 937 940 952 953 974 984 986 992 1018 1033 1089 1129 1137 1139 1194 1232 1261 1284 1289 1306 1321 1334 1338 1344 1347 1372 1379 1382 1400 1402 1417 1428 1430 1440 1450 1472 1480 1520 1636 1637 1647 1662 3043 3050 3056 3056 3064 3065 3117 3119 3120 3122 3123 3132 3749 3840", "B3LYP-D4_atoms_Å": "Fe 0.000 0.000 0.000; O 0.415 -0.510 2.005; C 1.328 0.086 2.680; O 1.751 -0.301 3.780; C 1.919 1.325 2.023; N 0.985 1.864 1.027; C -0.139 2.580 1.665; C -1.518 2.184 1.148; O -1.591 1.105 0.446; O -2.497 2.875 1.447; C 1.672 2.685 0.008; C 0.810 2.807 -1.228; N 0.491 1.468 -1.764; C 1.644 0.845 -2.446; C 2.416 -0.152 -1.588; O 1.816 -0.597 -0.537; O 3.540 -0.520 -1.944; C -0.701 1.485 -2.621; C -1.337 0.103 -2.673; O -1.035 -0.679 -1.702; O -2.114 -0.192 -3.594; H 2.843 1.010 1.516; H 2.189 2.074 2.784; H -0.151 2.364 2.744; H -0.020 3.670 1.564; H 2.629 2.204 -0.230; H 1.901 3.687 0.408; H -0.134 3.314 -0.991; H 1.326 3.416 -1.989; H 2.338 1.611 -2.826; H 1.293 0.273 -3.318; H -0.475 1.843 -3.638; H -1.448 2.164 -2.184; O -0.746 -2.052 0.388; H -0.944 -2.198 1.327; H -1.550 -2.263 -0.113", "forms_compared_with_outer_waters": {"about": "Each is from its own search, and as DFT left it. Their free energies are by ωB97M-V and the learned potential's vibrations, and are unsure by about 10 kJ/mol. ", "forms": [{"form": "[Fe(C₁₀H₁₂N₂O₈)(H₂O)]⁻", "spin": "sextet", "shape": "pentagonal bipyramidal", "donors": {"carboxyl O of C₁₀H₁₂N₂O₈": 4, "amine N of C₁₀H₁₂N₂O₈": 2, "H₂O": 1}, "free_energy_kJ_per_mol": 0}, {"form": "[Fe(C₁₀H₁₂N₂O₈)]⁻", "spin": "sextet", "shape": "octahedral", "donors": {"carboxyl O of C₁₀H₁₂N₂O₈": 4, "amine N of C₁₀H₁₂N₂O₈": 2}, "free_energy_kJ_per_mol": 47}]}, "its_clusters_with_outer_waters": [{"hydrogen_bonds_given_to_the_outer_waters": 2, "hydrogen_bonds_taken_from_them": 7, "ωB97M-V_charge_on_them_e": -0.31, "B3LYP-D4_bonds_to_the_centre_Å": {"carboxyl O of C₁₀H₁₂N₂O₈": [1.982, 1.992, 2.115, 2.123], "amine N of C₁₀H₁₂N₂O₈": [2.361, 2.377], "H₂O": [2.097]}, "ωB97M-V_chemical_potential_less_that_with_no_outer_waters_kJ_per_mol": -33.6}], "the_first_cluster's_B3LYP-D4_atoms_Å": "Fe 0.000 0.000 0.000; O 0.270 -0.236 2.092; C 1.154 0.425 2.741; O 1.553 0.127 3.880; C 1.733 1.622 2.011; N 0.855 2.009 0.899; C -0.348 2.725 1.374; C -1.666 2.235 0.781; O -1.644 1.094 0.172; O -2.689 2.906 0.933; C 1.592 2.761 -0.137; C 0.845 2.719 -1.449; N 0.631 1.319 -1.874; C 1.870 0.680 -2.362; C 2.569 -0.209 -1.343; O 1.886 -0.561 -0.308; O 3.726 -0.589 -1.561; C -0.460 1.210 -2.849; C -1.088 -0.168 -2.779; O -0.819 -0.859 -1.750; O -1.860 -0.553 -3.688; H 2.710 1.316 1.610; H 1.904 2.454 2.713; H -0.450 2.598 2.462; H -0.260 3.807 1.190; H 2.587 2.312 -0.243; H 1.740 3.808 0.177; H -0.137 3.198 -1.349; H 1.405 3.276 -2.219; H 2.585 1.431 -2.732; H 1.637 0.021 -3.212; H -0.128 1.432 -3.876; H -1.250 1.931 -2.594; O -0.770 -1.878 0.527; H -0.429 -2.392 1.296; H -1.035 -2.530 -0.163; O -2.291 0.942 -5.959; H -2.118 0.409 -5.147; H -2.129 0.330 -6.692; O 1.119 -4.294 -1.413; H 0.157 -4.141 -1.313; H 1.528 -3.882 -0.621; O 2.369 -3.053 0.811; H 3.336 -3.110 0.646; H 2.157 -2.143 0.507; O 4.972 -2.546 -0.035; H 5.361 -3.162 -0.674; H 4.551 -1.842 -0.585; O -3.897 -0.642 -0.142; H -3.753 -1.191 -0.944; H -3.134 -0.030 -0.097; O -2.210 -4.595 1.565; H -2.447 -5.445 1.965; H -1.324 -4.359 1.928; O -3.495 -2.318 -2.376; H -2.941 -1.749 -2.968; H -4.255 -2.602 -2.905; O 0.209 -3.589 2.441; H 0.258 -3.102 3.301; H 1.094 -3.518 2.019; O 0.115 -2.102 4.763; H 0.704 -1.350 4.517; H -0.773 -1.754 4.525; O -3.783 -2.302 2.072; H -3.811 -1.764 1.244; H -3.274 -3.113 1.854; O -2.063 -0.759 3.583; H -1.328 -0.545 2.971; H -2.678 -1.322 3.052; O -1.666 -3.925 -1.070; H -2.034 -4.298 -0.239; H -2.398 -3.460 -1.537"}, {"species": "[Fe(C₁₀H₁₂N₂O₈)]²⁻", "spin": "quintet", "spins_tried": ["quintet"], "ωB97M-V_⟨S²⟩": 6.007, "coordination_number": 6, "shape": "distorted octahedral", "opposite_each_other": ["amine N of C₁₀H₁₂N₂O₈ and carboxyl O of C₁₀H₁₂N₂O₈", "amine N of C₁₀H₁₂N₂O₈ and carboxyl O of C₁₀H₁₂N₂O₈", "carboxyl O of C₁₀H₁₂N₂O₈ and carboxyl O of C₁₀H₁₂N₂O₈"], "bonds_to_the_centre": [{"donor": "carboxyl O of C₁₀H₁₂N₂O₈", "B3LYP-D4_lengths_Å": [2.099, 2.102, 2.146, 2.148], "ωB97M-V_bond_orders": [0.2, 0.2, 0.17, 0.16]}, {"donor": "amine N of C₁₀H₁₂N₂O₈", "B3LYP-D4_lengths_Å": [2.264, 2.265], "ωB97M-V_bond_orders": [0.14, 0.14]}], "ωB97M-V_charges_e": {"Fe": 1.37, "C₁₀H₁₂N₂O₈": -3.37}, "ωB97M-V_spin_on_the_centre": 3.75, "ωB97M-V_levels_eV": {"highest filled": -7.646, "lowest empty": 0.936}, "ωB97M-V_dipole_D": 17.73, "ωB97M-V_SMD_solvation_energy_kJ_per_mol": -759.3, "B3LYP-D4_zero_point_energy_kJ_per_mol": 621.7, "symmetry_number": 1.0, "searched": {"relaxations by the learned potential": 288, "constitutions ranked by DFT": 32, "forms that DFT began to relax": 17}, "other_forms": [{"form": "[Fe(C₁₀H₁₂N₂O₈)(H₂O)]²⁻", "spin": "quintet", "shape": "octahedral", "donors": {"amine N of C₁₀H₁₂N₂O₈": 2, "carboxyl O of C₁₀H₁₂N₂O₈": 3, "H₂O": 1}, "free_energy_above_it_with_no_outer_waters_kJ_per_mol": {"ωB97M-V": 19.5, "PBE0-D3(BJ)": 18.3, "r²SCAN-D4": 18.4, "LC-ωPBE-D3(BJ)": 23.5}}], "B3LYP-D4_harmonic_wavenumbers_cm⁻¹": "35 39 43 70 89 101 120 128 154 158 186 191 203 210 240 254 269 281 292 353 364 376 387 420 458 458 493 506 546 556 584 595 623 663 718 721 730 732 855 882 925 929 932 933 975 983 984 987 1013 1026 1080 1134 1140 1140 1198 1232 1265 1288 1289 1307 1324 1331 1338 1346 1350 1380 1396 1399 1407 1408 1412 1435 1438 1449 1450 1468 1476 1594 1596 1608 1620 3019 3028 3039 3040 3048 3049 3103 3103 3105 3107 3109 3120", "B3LYP-D4_atoms_Å": "Fe 0.000 0.000 0.000; O 1.937 0.798 0.170; C 2.035 2.052 0.401; O 3.102 2.696 0.369; C 0.729 2.808 0.685; N -0.322 1.909 1.175; C -0.150 1.578 2.602; C -0.185 0.083 2.949; O -0.005 -0.755 2.010; O -0.340 -0.220 4.153; C -1.694 2.349 0.855; C -2.657 1.168 0.824; N -2.249 0.176 -0.190; C -2.539 0.619 -1.567; C -1.344 1.170 -2.357; O -0.173 0.900 -1.940; O -1.596 1.814 -3.399; C -2.736 -1.183 0.069; C -1.791 -2.246 -0.510; O -0.574 -1.898 -0.691; O -2.240 -3.388 -0.731; H 0.410 3.241 -0.275; H 0.928 3.645 1.376; H -0.897 2.102 3.220; H 0.836 1.930 2.942; H -2.054 3.092 1.589; H -1.675 2.846 -0.125; H -2.675 0.671 1.803; H -3.679 1.539 0.628; H -2.905 -0.236 -2.156; H -3.344 1.371 -1.576; H -2.758 -1.354 1.156; H -3.758 -1.348 -0.313", "forms_compared_with_outer_waters": {"about": "Each is from its own search, and as DFT left it. Their free energies are by ωB97M-V and the learned potential's vibrations, and are unsure by about 10 kJ/mol. ", "forms": [{"form": "[Fe(C₁₀H₁₂N₂O₈)]²⁻", "spin": "quintet", "shape": "octahedral", "donors": {"carboxyl O of C₁₀H₁₂N₂O₈": 4, "amine N of C₁₀H₁₂N₂O₈": 2}, "free_energy_kJ_per_mol": 0}, {"form": "[Fe(C₁₀H₁₂N₂O₈)(H₂O)]²⁻", "spin": "quintet", "shape": "pentagonal bipyramidal", "donors": {"carboxyl O of C₁₀H₁₂N₂O₈": 4, "amine N of C₁₀H₁₂N₂O₈": 2, "H₂O": 1}, "free_energy_kJ_per_mol": 5}, {"form": "[Fe(C₁₀H₁₂N₂O₈)(H₂O)]²⁻", "spin": "quintet", "shape": "octahedral", "donors": {"amine N of C₁₀H₁₂N₂O₈": 2, "carboxyl O of C₁₀H₁₂N₂O₈": 3, "H₂O": 1}, "free_energy_kJ_per_mol": 14}]}, "its_clusters_with_outer_waters": [{"hydrogen_bonds_given_to_the_outer_waters": 0, "hydrogen_bonds_taken_from_them": 11, "ωB97M-V_charge_on_them_e": -0.66, "B3LYP-D4_bonds_to_the_centre_Å": {"carboxyl O of C₁₀H₁₂N₂O₈": [2.11, 2.11, 2.118, 2.119], "amine N of C₁₀H₁₂N₂O₈": [2.265, 2.269]}, "ωB97M-V_chemical_potential_less_that_with_no_outer_waters_kJ_per_mol": -36.5}], "the_first_cluster's_B3LYP-D4_atoms_Å": "Fe 0.000 0.000 0.000; O 2.035 0.539 0.147; C 2.305 1.785 0.300; O 3.450 2.261 0.202; C 1.123 2.715 0.571; N -0.036 1.983 1.094; C 0.095 1.689 2.534; C -0.088 0.225 2.930; O -0.096 -0.654 2.013; O -0.181 -0.043 4.152; C -1.332 2.603 0.748; C -2.460 1.582 0.786; N -2.213 0.476 -0.164; C -2.477 0.852 -1.565; C -1.245 1.012 -2.456; O -0.103 0.710 -1.993; O -1.433 1.410 -3.633; C -2.868 -0.782 0.215; C -2.080 -2.015 -0.228; O -0.864 -1.835 -0.585; O -2.638 -3.129 -0.167; H 0.860 3.161 -0.399; H 1.442 3.535 1.235; H -0.607 2.297 3.127; H 1.105 1.961 2.878; H -1.569 3.434 1.436; H -1.246 3.030 -0.261; H -2.547 1.154 1.794; H -3.416 2.088 0.565; H -3.099 0.083 -2.049; H -3.054 1.789 -1.618; H -2.923 -0.842 1.312; H -3.900 -0.855 -0.167; O 0.177 -3.256 2.660; H 0.034 -2.304 2.414; H 0.832 -3.184 3.382; O 3.286 -1.269 2.016; H 3.373 -2.007 1.365; H 2.832 -0.576 1.497; O -2.721 -1.430 4.293; H -2.686 -2.209 3.696; H -1.821 -1.049 4.266; O 3.932 4.956 0.431; H 3.719 3.994 0.359; H 3.072 5.384 0.554; O -2.534 -3.746 2.672; H -1.552 -3.709 2.737; H -2.708 -3.583 1.723; O 0.796 -3.960 0.062; H 0.655 -3.851 1.031; H 0.221 -3.253 -0.311; O 3.421 -3.123 -0.047; H 3.456 -2.410 -0.728; H 2.484 -3.440 -0.063; O 0.584 1.011 -5.475; H -0.114 1.216 -4.804; H 1.154 1.795 -5.489; O 3.483 -0.920 -1.735; H 3.038 -0.351 -1.068; H 2.840 -0.954 -2.481; O 2.032 -1.930 4.414; H 2.479 -1.683 3.569; H 1.274 -1.314 4.468; O 1.410 -0.950 -3.595; H 0.853 -0.442 -2.963; H 1.350 -0.387 -4.396; O -3.929 2.092 -4.539; H -3.810 2.260 -5.485; H -3.030 1.840 -4.213"}], "run_times": ["a search by a learned potential (OrbMol-v2, with a cheap continuum), with single points by B3LYP-D4 in C-PCM water in PySCF (45 atoms): 1,855 s on 16 vCPUs (AMD EPYC).", "relaxation of the likeliest forms by B3LYP-D4 in C-PCM water, in PySCF, 4 runs (36 atoms): 369 to 4,470 s each on 16 vCPUs (AMD EPYC, Intel Xeon).", "a search by a learned potential (OrbMol-v2, with a cheap continuum), with single points and forces by B3LYP-D4 in C-PCM water in PySCF, 3 runs (45 atoms): 3,484 to 4,007 s each on 16 vCPUs (AMD EPYC, Intel Xeon).", "relaxation of the likeliest forms by B3LYP-D4 in C-PCM water, in PySCF, 3 runs (39 atoms): 595 to 4,575 s each on 32 vCPUs (AMD EPYC, Intel Xeon).", "a search by a learned potential (OrbMol-v2, with a cheap continuum and a closed-shell stand-in for the centre), with single points by B3LYP-D4 in C-PCM water in PySCF (45 atoms): 1,661 s on 16 vCPUs (AMD EPYC).", "a search by a learned potential (OrbMol-v2, with a cheap continuum and a closed-shell stand-in for the centre), with single points and forces by B3LYP-D4 in C-PCM water in PySCF, 3 runs (45 atoms): 3,079 to 5,150 s each on 16 vCPUs (AMD EPYC, Intel Xeon).", "a search by a learned potential (OrbMol-v2, with a cheap continuum), with single points by B3LYP-D4 in C-PCM water in PySCF (3 atoms): 18 s on 8 vCPUs (AMD EPYC).", "relaxation of the likeliest forms by B3LYP-D4 in C-PCM water, in PySCF (3 atoms): 17 s on 4 vCPUs (AMD EPYC).", "vibrations by B3LYP-D4 in C-PCM water, in PySCF, 2 runs (2 to 3 atoms): 5 to 7 s each on 4 vCPUs (AMD EPYC).", "def2-TZVPD single points in PySCF, in four functionals in SMD water, and in ωB97M-V also in C-PCM and a vacuum, 2 runs (2 to 3 atoms): 5 to 11 s each on 4 vCPUs (AMD EPYC).", "def2-TZVPD single points in PySCF, in four functionals in SMD water, and in ωB97M-V also in C-PCM and a vacuum, 12 runs (33 to 39 atoms): 1,229 to 2,348 s each on 16 vCPUs (AMD EPYC, Intel Xeon).", "vibrations by B3LYP-D4 in C-PCM water, in PySCF, 8 runs (33 to 36 atoms): 1,127 to 1,930 s each on 32 vCPUs (AMD EPYC, Intel Xeon).", "a search of outer waters by a learned potential (OrbMol-v2, with a cheap continuum), 5 runs (69 to 72 atoms): 1,688 to 2,476 s each on 32 vCPUs (AMD EPYC).", "relaxation with outer waters by B3LYP-D4 in C-PCM water, in PySCF, 10 runs (69 to 72 atoms): 2,235 to 6,206 s each on 32 vCPUs (AMD EPYC, Intel Xeon).", "a search of outer waters by a learned potential (OrbMol-v2, with a cheap continuum), with a closed-shell stand-in for the centre, 5 runs (69 to 72 atoms): 1,486 to 1,992 s each on 32 vCPUs (AMD EPYC, Intel Xeon).", "def2-TZVPD single points in PySCF, in three functionals in SMD water, 5 runs (69 to 72 atoms): 1,382 to 2,207 s each on 60 vCPUs (AMD EPYC, Intel Xeon).", "vibrations with outer waters by B3LYP-D4 in C-PCM water, in PySCF, 17 runs (69 to 72 atoms): 2,941 to 4,844 s each on 32 vCPUs (AMD EPYC, Intel Xeon).", "a search for forms with more bound waters by a learned potential (OrbMol-v2, with a cheap continuum), with single points by B3LYP-D4 in C-PCM water in PySCF (36 atoms): 197 s on 16 vCPUs (AMD EPYC).", "relaxation by B3LYP-D4 in C-PCM water, in PySCF (2 atoms): 17 s on 4 vCPUs (AMD EPYC)."]}